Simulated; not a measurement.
{"formula": "La2NiGeN", "space_group": "P2_1/m", "property": "relaxed structure and formation energy", "method": {"name": "r²SCAN", "program": "dft", "known_error": "On compounds other than oxides and halides in our tests, it missed measured formation enthalpies by 0.06 eV per atom and volumes by 1.6% on average. Its competing phases and elements may have used any of our builds. Put on one zero, their energies agreed within 0.13 meV per atom in nine of ten, but about one magnetic run in fifty ended in another state."}, "notes": ["A learned potential took the relaxation's first steps, and DFT finished it. No distortion of lower symmetry was looked for, except any that an order of spins or orbitals brings, so the crystal may be unstable against one.", "The hull is built from a list of measured and predicted phases of these elements, in the same method. Most of those were relaxed by a learned potential and then loosely by DFT, which in a few left the potential's cell as it was.", "In our tests the cohesive energies of 22 transition metals missed by 0.4 eV per atom on average, and a compound carries its elements' errors in proportion.", "The states at the Fermi level are averaged over about 0.1 eV.", "A label such as La1 counts that element's sites, in the structure's order.", "Our list of phases has no other structure of this formula, so none was compared."], "values": {"formation_energy_eV_per_atom": -1.019, "energy_above_hull_meV_per_atom": 52, "cohesive_energy_eV_per_atom": 5.26, "band_gap_eV": 0.0, "states_at_fermi_level_per_eV_per_atom": 0.46, "unenhanced_sommerfeld_coefficient_mJ_per_K2_per_mol_of_atoms": 1.08, "density_g_per_cm3": 6.72, "volume_Å3_per_atom": 20.91, "magnetic_order": "none", "dimensions_of_bonding": 3, "is_polar": false, "nearest_neighbours_Å": {"Ni–N": 1.88, "Ni–Ge": 2.39, "La–N": 2.4}, "neighbours": {"La1": "2 N at 2.66 Å (95° apart), 3 Ni (2 at 3.05 and 1 at 3.22 Å), 4 Ge (2 at 3.19, 1 at 3.33 and 1 at 3.38 Å) and 5 La (1 at 3.60, 2 at 3.92 and 2 at 3.93 Å)", "La2": "3 N (1 at 2.40 and 2 at 2.71 Å), 3 Ni (2 at 3.11 and 1 at 3.14 Å), 3 Ge (2 at 3.24 and 1 at 3.48 Å) and 7 La at 3.60 to 3.93 Å", "Ni": "1 N at 1.88 Å, 2 Ge at 2.39 Å and 6 La at 3.05 to 3.22 Å", "Ge": "2 Ni at 2.39 Å (110° apart) and 7 La at 3.19 to 3.48 Å", "N": "1 Ni at 1.88 Å and 5 La (1 at 2.40, 2 at 2.66 and 2 at 2.71 Å) [NNiLa₅ octahedron, uneven bonds, angles 82 to 102°]"}, "shortest_distances_of_other_pairs_Å": {"Ni–Ni": 3.92, "Ge–Ge": 3.92}, "lowest_mixture_of_other_formulas": [{"formula": "LaNiGe", "space_group": "I4_1md", "share_of_atoms": 0.6, "formation_energy_eV_per_atom": -0.765, "structure_is_by_analogy": true}, {"formula": "LaN", "space_group": "I4mm", "share_of_atoms": 0.4, "formation_energy_eV_per_atom": -1.531, "structure_is_from": "our own calculations"}], "energy_above_that_mixture_meV_per_atom": 52}, "structure": {"cell": {"a": 6.584, "b": 3.922, "c": 8.536, "beta": 108.48}, "sites": [["La", "2e", 0.2116, 0.25, 0.3843], ["La", "2e", 0.2198, 0.25, 0.9646], ["Ni", "2e", 0.5375, 0.25, 0.7567], ["Ge", "2e", 0.6822, 0.25, 0.3047], ["N", "2e", 0.8384, 0.25, 0.8353]], "relaxed_in": "r²SCAN", "before_relaxation": {"source": "a calculated one from the Alexandria database", "space_group": "P2_1/m", "cell": {"a": 6.62, "b": 3.905, "c": 8.558, "beta": 108.35}, "sites": [["La", "2e", 0.2111, 0.25, 0.3831], ["La", "2e", 0.2189, 0.25, 0.9646], ["Ni", "2e", 0.5388, 0.25, 0.7573], ["Ge", "2e", 0.6877, 0.25, 0.3068], ["N", "2e", 0.8412, 0.25, 0.8355]]}}, "notes_on_the_results": {"notes": ["Through its 2 N, La1 shares an edge with 1 La, and corners with 6 La (La–N–La 95 to 166°). Through its 3 N, La2 shares edges with 3 La, and corners with 6 La (La–N–La 93 to 166°). That count leaves out Ni and Ge.", "The formation energy is relative to double hcp La, ferromagnetic fcc Ni, diamond Ge and N₂ molecules.", "The LaN in the mixture lies 12 meV per atom below a measured form, which is in space group Fm-3m (COD 1537959).", "No lower state came from starting with parallel or opposed spins. The first, coarse run had moments, which died in the relaxation."]}, "run_times": {"relaxation_and_ground_state": ["The learned potential PET-OMat, first guess at the structure, which DFT may not use (10 atoms): 11 s on 4 vCPUs (AMD EPYC).", "r²SCAN single point, 3 runs (10 atoms): from 15 s (144 k-points, light settings) to 19 s (50 k-points, spin-polarised) on 4 vCPUs (AMD EPYC), summing to 49 s.", "r²SCAN single point, 9 runs: from 10 s (10 atoms, 144 k-points, spin-polarised, light settings) to 24 s (20 atoms, 80 k-points, spin-polarised, light settings) on 16 vCPUs (AMD EPYC), summing to 2.4 min.", "r²SCAN relaxation, 2 runs (10 atoms, 192 k-points, spin-polarised, 6 steps): 30 to 36 s each on 16 vCPUs (AMD EPYC).", "r²SCAN single point with band energies (10 atoms, 200 k-points, bands at 306 k-points): 17 s on 16 vCPUs (AMD EPYC).", "Together these used 64 vCPU-minutes."]}}